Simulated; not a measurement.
{"formula": "NaLi2Ba3H9", "space_group": "P-3m1", "property": "spin–orbit splittings at the band edges", "method": {"name": "r²SCAN with spin–orbit coupling", "program": "dft", "known_error": "In our tests on 11 semiconductors with no atom heavier than tellurium, r²SCAN's split-off energies were typically 5% under the measured ones (in Carrier and Wei, arXiv:cond-mat/0403409), while its gaps are usually too narrow, and its spin splittings have had only one test against measurement (Sakano et al., arXiv:1205.3005)."}, "notes": ["The bands, and so the gap, were made self-consistent with spin–orbit coupling, with no atom moved.", "The crystal has an inversion, which with time reversal keeps every level twofold, so no band's spins are split.", "The remaining notes are on the crystal's structure and ground state.", "The gap in r²SCAN is typically 20 to 30% too narrow, by our tests."], "values": {"r²SCAN_gap_without_the_coupling_eV": 2.79, "r²SCAN_gap_with_the_coupling_eV": 2.8, "valence_top_at": "L", "conduction_bottom_at": "M", "valence_spin_splitting_meV": 0, "valence_spin_splitting_coefficient_α_eV_Å": 0, "conduction_spin_splitting_meV": 0, "conduction_spin_splitting_coefficient_α_eV_Å": 0}, "structure": {"cell": {"a": 5.757, "c": 7.065}, "sites": [["Na", "1a", 0, 0, 0], ["Li", "2d", "1/3", "2/3", 0.334], ["Ba", "1b", 0, 0, 0.5], ["Ba", "2d", "1/3", "2/3", 0.8263], ["H", "3f", 0.5, 0, 0.5], ["H", "6i", 0.1746, 0.8254, 0.1782]], "relaxed_in": "r²SCAN", "starting_structure": "a calculated one from the Alexandria database"}, "ground_state": {"method": "r²SCAN", "program": "dft", "energy_above_hull_meV_per_atom": 9, "magnetic_order": "none"}, "notes_on_the_results": {"notes": ["Without the coupling, neither edge is a threefold level that lies clear of the other bands, so no split-off energy is given."]}, "run_times": {"this_property": ["r²SCAN+SOC single point with band energies (15 atoms, 4×4×4 k-mesh, with a search for the band edges over many further k-points): 7 s on 16 vCPUs (Intel Xeon)."]}}